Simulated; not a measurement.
{"formula": "RuGe", "space_group": "P2_13", "property": "thermal expansion", "method": {"name": "the quasi-harmonic approximation to first order (Grüneisen's relation), by finite displacements in r²SCAN", "program": "The DFT code for the forces and stresses, with our own scripts for the phonons and their sums", "known_error": "In our test of r²SCAN on 31 insulators without moments, mostly simple and all bonded in three dimensions, the mean coefficient near 300 K was typically 9% from the measured one, and nine in ten were within 20%."}, "notes": ["The phonons are frozen waves at one special wavevector, in a supercell of 32 atoms, with the crystal pulled and pushed by up to 0.8%.", "The modes and the stiffness are kept as at 0 K, so above 300 K a real crystal's coefficient usually rises further than these do.", "The full quasi-harmonic approximation, which lets the crystal soften as it swells and here, as a simplification, takes each frequency as a straight line in the strain, is no surer than the first order.", "In our test, a finer set of wavevectors typically moved the Grüneisen parameter of a group of modes by under 0.1, but by up to 0.4, and its mean frequency by up to 6%.", "The listed modes are at the volume of 0 K, and their Grüneisen parameters are for pressure from all sides. A single mode's is less sure than a group's, above all at a low frequency.", "Left out are defects, melting and other changes of phase, and any anharmonicity beyond the modes' shift with strain.", "A mean coefficient is over the directions, and at one temperature unless a range is named. The bulk moduli are Reuss's bound. Those at 0 and 300 K are the static lattice's at those temperatures' volumes, so they have only the softening that comes from swelling. The modes are grouped by frequency, and their Grüneisen parameters are weighted by heat capacity. Those, the thermal pressures and any compliances are at the volume of 0 K with zero-point motion, and the mean coefficient is the thermal pressure over three times the modulus there.", "Wavevectors q are in the reciprocal axes of the conventional cell.", "The remaining notes are on the crystal's structure and ground state.", "In an intermetallic compound, boride, carbide or silicide of a transition metal, the gap in r²SCAN can be too wide as well as too narrow."], "caution": "The crystal's structure or ground state is in some doubt; see the notes after the results.", "structure": {"cell": {"a": 4.854}, "sites": [["Ru", "4a", 0.3727, 0.3727, 0.3727], ["Ge", "4a", 0.6639, 0.6639, 0.6639]], "relaxed_in": "r²SCAN", "starting_structure": "a calculated one from the Materials Project"}, "values": {"mean_linear_expansion_at_300_K_1e-6_per_K": 6.9, "mean_linear_expansion_by_temperature_1e-6_per_K": {"100 K": 4.3, "200 K": 6.4, "300 K": 6.9, "400 K": 7.2, "500 K": 7.3, "700 K": 7.4, "1000 K": 7.5, "1300 K": 7.5}, "mean_linear_expansion_from_300_to_1000_K_1e-6_per_K": 7.3, "fully_quasi_harmonic_expansion_at_300_K_1e-6_per_K": 7.2, "mean_gruneisen_parameter_at_300_K": 1.41, "mean_frequency_by_third_of_the_modes_cm-1": {"lowest": 121, "middle": 189, "highest": 265}, "gruneisen_parameter_by_third_of_the_modes": {"lowest": 1.6, "middle": 1.3, "highest": 1.3}, "part_of_mean_expansion_by_third_of_the_modes_1e-6_per_K": {"lowest": 2.8, "middle": 2.1, "highest": 2.0}, "thermal_pressure_at_300_K_MPa_per_K": 3.8, "zero_point_swelling_percent_of_volume": 0.29, "volume_at_300_K_Å3_per_atom": 14.4, "density_at_300_K_g_per_cm3": 10.02, "static_bulk_modulus_GPa": 185, "bulk_modulus_at_0_K_GPa": 183, "bulk_modulus_at_300_K_GPa": 179, "heat_capacity_at_constant_pressure_at_300_K_J_per_K_mol_atoms": 23.6, "specific_heat_at_300_K_J_per_g_K": 0.271, "electrons_part_of_heat_capacity_J_per_K_mol_atoms": 0.2, "calculated_wavevectors": [{"at": "q = (1/2, 0, 1/4)", "modes_as_cm-1_and_gruneisen_parameter": [[88, 2.1], [88, 2.1], [116, 1.2], [116, 1.2], [132, 1.8], [132, 1.8], [146, 1.5], [146, 1.5], [159, 1.2], [159, 1.2], [179, 1.3], [179, 1.3], [199, 1.38], [199, 1.38], [218, 1.21], [218, 1.21], [226, 1.33], [226, 1.33], [238, 1.57], [238, 1.57], [288, 1.17], [288, 1.17], [309, 1.1], [309, 1.1]]}]}, "ground_state": {"method": "r²SCAN", "program": "dft", "energy_above_hull_meV_per_atom": 7, "magnetic_order": "none"}, "notes_on_the_results": {"notes": ["The wavevectors were chosen by the learned potentials PET-OMAD and PET-MAD, which give 6.2 and 6.7 × 10⁻⁶/K for the mean coefficient at 300 K, on structures that the potentials relaxed and DFT didn't. In our tests such a set typically missed a denser one's mean coefficient by 1%, and one time in ten by 4%.", "No mode at these wavevectors has a negative Grüneisen parameter.", "In DFT the crystal has no imaginary mode at the wavevectors that were calculated for these numbers, near the volume that zero-point motion gives it. The electrons are smeared by 0.25 eV, which can hide an instability that comes from states near the Fermi level. The crystal is stable throughout the zone in the learned potentials PET-OMAD, PET-MAD and PET-OMat, on structures that the potentials relaxed and DFT didn't.", "A separate calculation of its harmonic spectrum, by frozen waves, found no imaginary mode at its own wavevectors.", "The remaining notes are on the crystal's structure and ground state.", "Learned potentials relaxed some other structures of this formula and put them higher, and DFT didn't calculate them, so one may still be lower."]}, "run_times": {"this_property": ["The learned potential PET-OMAD, relaxation, and quasi-harmonic phonons in supercells (8-atom unit cell): 55 s on 4 vCPUs (Intel Xeon).", "The learned potential PET-MAD, relaxation, and quasi-harmonic phonons in supercells (8-atom unit cell): 90 s on 4 vCPUs (Intel Xeon).", "The learned potential PET-OMat, relaxation, and quasi-harmonic phonons in supercells (8-atom unit cell): 56 s on 4 vCPUs (Intel Xeon).", "r²SCAN single point, 10 runs (8 atoms, 686 k-points): 13 to 19 s each on 4 vCPUs (AMD EPYC), summing to 2.6 min.", "r²SCAN single point, 12 runs (32 atoms, 63 k-points): 32 to 46 s each on 16 vCPUs (AMD EPYC), summing to 7.9 min.", "Together these used 2.5 vCPU-hours."]}}